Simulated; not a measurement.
{"formula": "CaIn2Te4", "space_group": "Cccm", "property": "Bader charges", "method": {"name": "r²SCAN+rVV10, with Bader's analysis of the density", "program": "our DFT code", "known_error": "In our tests on over 100 crystals, our DFT code's and VASP's mean charges of an element differed by 0.01 e in the median, and by about 0.3 e at most, in perchlorates, where our DFT code's match a calculation with all the electrons."}, "notes": ["A Bader charge is not an oxidation state: in a salt it's usually smaller, and in an alloy it also counts how the atoms share the space.", "Our own script averages the atoms' charges, and gives any maximum of the density on a bond between two like atoms of a non-metal or metalloid to those atoms.", "The values leave out spin–orbit coupling.", "The remaining notes are on the crystal's structure and ground state.", "Without spin–orbit coupling, a narrow gap in r²SCAN+rVV10 of a compound of Sb, Te, Hg or Tl can be too wide as well as too narrow."], "caution": "The crystal's structure or ground state is in some doubt; see the notes after the results.", "structure": {"cell": {"a": 7.168, "b": 11.482, "c": 11.538}, "sites": [["Ca", "4a", 0, 0, 0.25], ["In", "8l", 0.0032, 0.2699, 0], ["Te", "8k", 0.25, 0.25, 0.1885], ["Te", "8l", 0.2207, 0.9365, 0]], "relaxed_in": "r²SCAN+rVV10", "starting_structure": "a calculated one from the Alexandria database"}, "values": {"mean_charges_e": {"Ca": 1.52, "In": 0.82, "Te": -0.79}, "mean_basin_volumes_Å3": {"Ca": 16.2, "In": 21.7, "Te": 43.5}}, "ground_state": {"method": "r²SCAN+rVV10", "program": "our DFT code", "energy_above_hull_meV_per_atom": 33, "magnetic_order": "none"}, "notes_on_the_results": {"notes": ["The remaining notes are on the crystal's structure and ground state.", "Learned potentials relaxed some other structures of this formula and put them higher, and DFT didn't calculate them, so one may still be lower."]}, "run_times": {"this_property": ["Our DFT code, r²SCAN+rVV10 single point with Bader charges (14 atoms, 96 k-points): 16 s on 16 vCPUs (AMD EPYC)."]}}